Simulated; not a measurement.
{"formula": "TlCrS2", "space_group": "R3m", "property": "phonon spectrum", "method": {"name": "harmonic phonons by finite displacements in r²SCAN", "program": "Our DFT code for the forces and phonopy 4.13 for the interpolation, with our own scripts for the force constants and sums", "known_error": "In our tests of r²SCAN, 11 of 136 crystals with a measured structure had an imaginary mode, and in 7 crystals whose lowest mode was at 20i to 73i cm⁻¹, VASP's lay within 9 cm⁻¹ of it."}, "notes": ["The zone's boundary is listed only where a wave doubles the cell.", "A negative frequency is an imaginary one.", "Wavevectors q are in the reciprocal axes of the conventional cell.", "The vibrations are calculated without spin–orbit coupling, which can shift them with such heavy atoms.", "The remaining notes are on the crystal's structure and ground state.", "r²SCAN can choose the wrong magnetic order, or give one to a crystal that really has none."], "caution": "Some of these results are doubtful; see the notes after them.", "structure": {"cell": {"a": 3.598, "c": 22.183}, "sites": [["Tl", "3a", 0, 0, 0], ["Cr", "3a", 0, 0, 0.167], ["S", "3a", 0, 0, 0.5575], ["S", "3a", 0, 0, 0.7757]], "relaxed_in": "r²SCAN", "starting_structure": "a measured one from the Crystallography Open Database"}, "values": {"has_imaginary_modes": null, "highest_frequency_cm-1": 344, "optical_frequencies_at_gamma_cm-1": [49, 49, 77, 241, 241, 288, 288, 300, 317], "frequencies_at_zone_boundary_cm-1": {"q = (0, 1/2, 1)": [9, 41, 63, 158, 158, 220, 234, 235, 265, 280, 292, 304], "q = (1/2, 0, 1/2)": [14, 42, 62, 151, 160, 226, 232, 232, 270, 272, 290, 299], "q = (0, 0, 3/2)": [29, 29, 47, 47, 75, 109, 239, 239, 289, 289, 299, 344]}, "dispersion_cm-1": {"(ζ, 0, 0)": {"ζ = 0": [0, 0, 0, 49, 49, 77, 241, 241, 288, 288, 300, 317], "ζ = 3/8*": [11, 40, 60, 140, 147, 214, 230, 247, 264, 273, 284, 306], "ζ = 3/4*": [36, 46, 52, 117, 120, 165, 229, 255, 279, 285, 295, 311], "ζ = 9/8*": [30, 33, 60, 73, 98, 107, 237, 245, 287, 289, 295, 331], "ζ = 3/2": [9, 41, 63, 158, 158, 220, 234, 235, 265, 280, 292, 304]}, "(ζ, ζ, 0)": {"ζ = 0": [0, 0, 0, 49, 49, 77, 241, 241, 288, 288, 300, 317], "ζ = 1/6*": [20, 39, 52, 120, 135, 182, 234, 246, 268, 282, 296, 298], "ζ = 1/4*": [-14, 48, 59, 150, 188, 212, 229, 235, 269, 282, 283, 290], "ζ = 7/24*": [-18, 52, 59, 159, 210, 213, 225, 235, 270, 277, 282, 289], "ζ = 1/3": [-10, 55, 58, 158, 216, 218, 226, 241, 260, 277, 282, 288], "ζ = 1/2": [9, 41, 63, 158, 158, 220, 234, 235, 265, 280, 292, 304]}, "(0, 0, ζ)": {"ζ = 0": [0, 0, 0, 49, 49, 77, 241, 241, 288, 288, 300, 317], "ζ = 3/8*": [11, 11, 29, 49, 49, 84, 240, 240, 289, 289, 298, 324], "ζ = 3/4*": [20, 20, 48, 48, 53, 96, 240, 240, 289, 289, 296, 334], "ζ = 9/8*": [26, 26, 47, 47, 69, 106, 239, 239, 289, 289, 298, 341], "ζ = 3/2": [29, 29, 47, 47, 75, 109, 239, 239, 289, 289, 299, 344]}}, "density_of_states": {"bin_width_cm-1": 20, "percent_of_modes": [2, 7, 12, 3, 1, 3, 3, 6, 3, 2, 5, 12, 5, 10, 18, 4, 1, 0], "percent_imaginary": 1.5}, "mean_frequency_cm-1": null, "zero_point_energy_meV_per_atom": null, "vibrational_entropy_J_per_K_mol_atoms": null, "isochoric_heat_capacity_J_per_K_mol_atoms": null}, "ground_state": {"method": "r²SCAN", "program": "our DFT code", "energy_above_hull_meV_per_atom": 10, "magnetic_order": "ferromagnetic", "kind_of_order_is_decided_in_this_method": false}, "notes_on_the_results": {"notes": ["The force constants are from frozen waves at 4 distinct wavevectors, on a superlattice that is at least 7 Å across. The softest waves were calculated again with more k-points. One more wave was calculated, where the interpolation was imaginary.", "With so small a gap the electrons are smeared by 0.15 eV, as a metal's are, which can put some of them across it.", "The band gap in r²SCAN is too small for Born charges, so the LO–TO splitting is left out near Γ, and the top of each band of modes may be too low. So may the highest frequency, and any gap between the bands may be too wide or not be real.", "It isn't settled whether any mode is imaginary. The lowest calculated mode is 10i cm⁻¹ at q = (1/3, 1/3, 0). That mode's stiffness is within the calculation's noise of zero. It has 100% of its kinetic energy on Tl, and moves the atoms mostly along c. Tl moves furthest.", "The sums over the modes don't count as values, since they need every mode to be real, which is in doubt. With every imaginary mode, which is 1.5% of all, taken as a real one of the same size, the sums over the zone give a mean frequency of 184 cm⁻¹, a zero-point energy of 34.3 meV per atom, and at 298 K an entropy of 35.8 and a heat capacity of 23.0 J/(K·mol of atoms).", "The forces are those of its calculated ferromagnetic order at 0 K.", "The dispersion's lines are in the reciprocal axes of the conventional cell, and run from Γ up to the wave that doubles the primitive cell. A point with * is interpolated, which is least sure for the lowest branches, and can make a real mode imaginary. On a superlattice under 10 Å across, a low mode with * can be off by half or more, as one was in our test of HfVGe. A mode with * that lies below the lowest calculated one may be the interpolation's own error. Here the interpolation may well make the lowest modes too soft. Without the LO–TO splitting, its longitudinal modes may be too low at ζ = 0, and any interpolated point is less sure.", "The remaining notes are on the crystal's structure and ground state.", "The magnetic order is undecided, since the lowest states are too close to rank with confidence.", "The gap depends on the order: in r²SCAN and on the same k-points, another state, with opposed spins and no net moment, has a gap that is 0.21 eV wider.", "Calculated moments can open a gap as narrow as this crystal's in one that is really a metal, as r²SCAN's do in TaSe₂, though a real gap may also be wider."]}, "run_times": {"this_property": ["Our DFT code, r²SCAN single point, 58 runs (spin-polarised): from 26 s (4 atoms, 4,624 k-points) to 2.4 min (8 atoms, 2,312 k-points) on 16 vCPUs (AMD EPYC), summing to 71 min.", "Our DFT code, r²SCAN single point (4 atoms, 1,701 k-points, spin-polarised): 97 s on 4 vCPUs (AMD EPYC).", "phonopy, phonon spectrum and thermal properties from given force constants (4 atoms): 2 s on 4 vCPUs (AMD EPYC).", "phonopy, phonon density of states from given force constants (4 atoms): 2 s on 4 vCPUs (AMD EPYC).", "phonopy, phonon dispersion from given force constants (4 atoms): 2 s on 4 vCPUs (AMD EPYC).", "Together these used 19 vCPU-hours."]}}